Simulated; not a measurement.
{"formula": "Mn3Cr3W2O16", "space_group": "P1", "property": "magnetic ground state among collinear orders", "method": {"name": "r²SCAN+U (U = 1.7 eV on Mn, 1 eV on Cr and 3 eV on W)", "program": "dft", "known_error": "On oxides and halides with a U in our tests, it told rightly whether a magnet has a net moment or is an antiferromagnet in 158 of 184, missed measured ordered moments by 0.3 μB on average, and gave an order to 10 of 11 that really have none. Its competing phases and elements may have used any of our builds. Put on one zero, their energies agreed within 0.13 meV per atom in nine of ten, but about one magnetic run in fifty ended in another state."}, "notes": ["The moments are spins alone, and a site's is that within a sphere whose radius is about 0.4 of its atom's shortest bond.", "A label such as Mn1 counts that element's sites, in the structure's order.", "The values with spin–orbit coupling rest on a further run, with no atom moved and the spins started along c. All the others leave it out.", "In our tests on oxides, the gap in r²SCAN with a U missed measured ones by 0.5 eV on average, and was about as often too wide as too narrow."], "caution": "Some of these results are doubtful; see the notes after them.", "structure": {"cell": {"a": 5.834, "b": 5.835, "c": 9.056, "alpha": 89.97, "beta": 91.02, "gamma": 119.3}, "sites": [["Mn", "1a", 0, 0, 0], ["Mn", "1a", 0.1641, 0.328, 0.5003], ["Mn", "1a", 0.6606, 0.8308, 0.4928], ["Cr", "1a", 0.4874, 0.9975, -0.0012], ["Cr", "1a", 0.6552, 0.3315, 0.4991], ["Cr", "1a", 0.9924, 0.5002, 0.9955], ["W", "1a", 0.1593, 0.821, 0.2776], ["W", "1a", 0.4894, 0.5019, 0.78], ["O", "1a", -0.0034, 0.51, 0.383], ["O", "1a", 0.0236, 1.0067, 0.3755], ["O", "1a", 0.15, 0.835, 0.8929], ["O", "1a", 0.1718, 0.3289, 0.885], ["O", "1a", 0.2983, 0.1203, 0.1232], ["O", "1a", 0.3028, 0.69, 0.1281], ["O", "1a", 0.308, 0.6072, 0.6344], ["O", "1a", 0.3414, 0.2031, 0.6205], ["O", "1a", 0.4814, -0.0065, 0.3777], ["O", "1a", 0.4793, 0.4995, 0.3961], ["O", "1a", 0.6428, 0.3299, 0.8785], ["O", "1a", 0.6497, 0.8168, 0.8812], ["O", "1a", 0.7666, 0.6348, 0.6318], ["O", "1a", 0.8337, 0.1575, 0.5906], ["O", "1a", 0.833, 0.1636, 0.0936], ["O", "1a", 0.8727, 0.6979, 0.1235]], "relaxed_in": "r²SCAN+U (U = 1.7 eV on Mn, 1 eV on Cr and 3 eV on W)", "starting_structure": "a calculated one from the Materials Project"}, "values": {"magnetic_order": "ferromagnetic", "kind_of_order_is_decided_in_this_method": false, "net_moment_μB_per_formula_unit": 19.0, "magnetisation_T": 0.82, "site_moments_μB": {"Mn1": 2.76, "Mn2": 2.71, "Mn3": 3.31, "Cr1": 2.38, "Cr2": 2.4, "Cr3": 2.39, "W1": 0.09, "W2": 0.07, "O5": -0.08, "O8": -0.08, "O16": -0.07}, "with_spin_orbit": {"sizes_of_spin_moments_μB": {"Mn": {"from": 2.71, "to": 3.31}, "Cr": 2.39}, "net_spin_moment_μB_per_formula_unit": 18.99}, "without_it_on_the_same_k_points": {"sizes_of_spin_moments_μB": {"Mn": {"from": 2.71, "to": 3.31}, "Cr": 2.39}, "net_spin_moment_μB_per_formula_unit": 19.0}, "list_of_orders": [{"order": "parallel spins", "energy_meV_per_magnetic_atom": 0}, {"order": "spins opposed in none of the Cr1–Mn1 pairs at 2.85 Å, none of the Cr3–Mn1 pairs at 2.90 Å, none of the Cr2–Mn3 pairs at 2.90 Å, all of the Cr1–Mn3 pairs at 4.77 Å and none of the Cr2–Cr3 pairs at 4.78 Å", "energy_meV_per_magnetic_atom": 1.6}, {"order": "spins opposed in none of the Cr1–Mn1 pairs at 2.85 Å, none of the Cr3–Mn1 pairs at 2.90 Å, none of the Cr2–Mn3 pairs at 2.90 Å, none of the Cr1–Mn3 pairs at 4.77 Å and all of the Cr2–Cr3 pairs at 4.78 Å", "energy_meV_per_magnetic_atom": 2.0}, {"order": "spins opposed in all of the Cr1–Mn1 pairs at 2.85 Å, none of the Cr3–Mn1 pairs at 2.90 Å, all of the Cr2–Mn3 pairs at 2.90 Å, all of the Cr1–Mn3 pairs at 4.77 Å and all of the Cr2–Cr3 pairs at 4.78 Å", "energy_meV_per_magnetic_atom": 8.6}, {"order": "Cr opposed to Mn (spins opposed in all of the Cr1–Mn1 pairs at 2.85 Å, all of the Cr3–Mn1 pairs at 2.90 Å, all of the Cr2–Mn3 pairs at 2.90 Å, all of the Cr1–Mn3 pairs at 4.77 Å and none of the Cr2–Cr3 pairs at 4.78 Å)", "energy_meV_per_magnetic_atom": 27}]}, "ground_state": {"method": "r²SCAN+U", "program": "dft", "energy_above_hull_meV_per_atom": 100}, "notes_on_the_results": {"notes": ["By their coarse meshes of k-points, the list's energies can be several meV off.", "The magnetic order is undecided, since the lowest states are too close to rank with confidence. One of them has opposed spins and no net moment, and the values are for another.", "This is the lowest state found from 46 collinear starts. The list's distances and energies, per Mn or Cr atom, are from rougher runs with fewer k-points, on the structure relaxed from parallel spins. With the two compared states relaxed and with the full k-points, the best other state (spins opposed in none of the Cr1–Mn1 pairs at 2.85 Å, all of Cr3–Mn1 at 2.90 Å, all of Cr2–Mn3 at 2.90 Å, none of Cr1–Mn3 at 4.77 Å and none of Cr2–Cr3 at 4.78 Å) lies 0.5 meV per Mn or Cr atom higher. The gap depends on the order: in r²SCAN+U and on the same k-points, another state, with opposed spins and no net moment, has a gap that is 0.37 eV wider. The list leaves out further states, from +2.3 up.", "The electrons with a U may settle in several states, and this is the lowest that a search found in this cell."]}}